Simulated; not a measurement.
{"formula": "Mg3ZnO4", "space_group": "Pmmm", "property": "point defect", "of": {"defect": "Al on Mg's site", "site": ["Mg", "1a", 0, 0, 0]}, "method": {"name": "DD-RSH-CAM supercell at one k-point, with the atoms held where r²SCAN left them after a search in PBEsol, and corrected for its size", "program": "VASP 6.6.1, with our DFT code for the band gap and the permittivities, and pydefect 0.10.1 for the correction", "known_error": "Seventeen donors' levels were 0.19 eV from measured ones on average, but the six deeper than 0.1 eV were 0.4 off and the worst 1.7."}, "notes": ["Charges from +1 to −1 were calculated, in a supercell of 96 atoms whose images lie 10.3 Å apart. There, at one mean-value k-point, away from Γ, VASP relaxed eleven defect structures with PBEsol, and then, with r²SCAN, the best at each charge that the defect held. A relaxation stops, often at its first step in the second functional, once it is predicted to gain under 4 meV more in the first or 8 meV in the second, and that gain is counted. One that runs out of steps may have up to 50 meV left. The size correction (after Kumagai and Oba) uses a static permittivity of 11.9 to 13.0 by axis. Of two sites it is on the one that is lowest at a charge of +1, by 0.19 eV in PBEsol. Its other charges were started only there, and on another site its levels may differ.", "Only the nearest neighbours are listed, so longer bonds may be left out.", "The remaining notes are on the crystal's structure and ground state.", "The gap in r²SCAN is typically 20 to 30% too narrow, by our tests."], "caution": "Some of these results are doubtful; see the notes after them.", "values": {"host_band_gap_eV": 6.8, "stable_charges": [1, 0], "transition_levels": [{"charges": "+1/0", "above_valence_band_eV": 6.77, "below_conduction_band_eV": 0.03, "kind": "shallow donor"}]}, "structure": {"cell": {"a": 2.988, "b": 4.219, "c": 5.968}, "sites": [["Mg", "1a", 0, 0, 0], ["Mg", "2t", 0.5, 0.5, 0.2501], ["Zn", "1c", 0, 0, 0.5], ["O", "1e", 0, 0.5, 0], ["O", "1g", 0, 0.5, 0.5], ["O", "2s", 0.5, 0, 0.2447]], "relaxed_in": "r²SCAN", "starting_structure": "a calculated one from the Alexandria database"}, "ground_state": {"method": "r²SCAN", "program": "our DFT code", "energy_above_hull_meV_per_atom": 23, "magnetic_order": "none"}, "notes_on_the_results": {"notes": ["VASP then ran DD-RSH-CAM on two of the defect's structures and on the perfect cell, with the atoms held. Those are the states that were stable in r²SCAN or might become so, and the hybrid hasn't tested any other charge. The valence-band top is the perfect cell's highest level, moved by r²SCAN's step from its k-point to the true top, and the gap of 6.8 eV is DD-RSH-CAM's by our DFT code. DD-RSH-CAM's share of exact exchange falls from 100% at short range to 30% at long range, which is the inverse of the crystal's electronic permittivity, and is half way between at 0.3 Å.", "As the Fermi level rises through the gap, the defect's charge goes from +1 to 0. (+1/0) is shallow: no deeper state of its electron was found, and a hydrogen-like model with a calculated band mass of 0.34 free-electron masses binds it by roughly 0.03 eV. No negative state was found to be stable in the gap.", "Counting from the valence-band top, the study from r²SCAN's energies, in HSE06's gap of 4.9 eV, has (+1/0) shallow, about 0.03 eV from the conduction-band bottom by a hydrogen-like model.", "At a charge of +1, it has 6 O at 1.94 to 2.00 Å, where Mg had 6 O at 2.10 Å.", "In DD-RSH-CAM some of the charge is in a band at a charge of 0, so that state is left out.", "At a charge of −1 the extra electrons spread widely from each of the search's usual starting structures that settled in PBEsol, whose conduction band lies too low. So four distorted starting structures were relaxed again at a k-point where that band lies 1.02 eV higher. None gave a settled structure with those electrons localised in the gap. A DX centre isn't ruled out.", "These further numbers aren't settled. A state at a charge of 0 isn't counted, since some of the charge is in a band. If it is counted, then by DD-RSH-CAM's own states, at +1 and 0, (+1/0) lies 0.27 eV below the conduction-band bottom. The energy of so spread an electron depends on the cell. At its one k-point, the perfect crystal's lowest empty level lies 0.54 eV above the conduction-band bottom, and the electron gains up to 0.54 eV by exchange with itself.", "A shallow level's depth isn't the hybrid's own, since the model takes its mass and permittivity from the study in r²SCAN. In our tests on nine oxides of Zn, Cd or main-group metals, DD-RSH-CAM's gap was always wider than the measured one, by 0.7 eV on average. So this gap may be too wide, and levels may lie nearer one edge or both than is given.", "Another form of this crystal is 1 meV per atom lower, so this one may be unstable to a distortion that this supercell can't hold."]}, "run_times": {"this_property": ["Our DFT code, r²SCAN DFPT permittivity and Born charges with their ground state (8 atoms, 120 k-points, further k-points of its own for the field's response): 16 s on 4 vCPUs (AMD EPYC).", "Our DFT code, RPA@r²SCAN dielectric matrix at one q-point with its ground state (8 atoms, 8 k-points, 675 empty bands, 150 eV screening cutoff): 6 s on 4 vCPUs (AMD EPYC).", "Our DFT code, DD-RSH-CAM single point (8 atoms, 108 k-points): 16 s on 16 vCPUs (AMD EPYC).", "Our DFT code, DD-RSH-CAM's screened stand-in single point with band energies (8 atoms, 108 k-points, bands at 4 k-points): 33 s on 16 vCPUs (AMD EPYC).", "Our DFT code, r²SCAN single point (8 atoms, 120 k-points): 6 s on 4 vCPUs (AMD EPYC).", "Our DFT code, HSE06 single point with band energies (8 atoms, 108 k-points, bands at 4 k-points): 30 s on 16 vCPUs (AMD EPYC).", "Our DFT code, r²SCAN single point with band energies (8 atoms, 256 k-points, bands at 4 k-points): 6 s on 4 vCPUs (AMD EPYC).", "Our DFT code, r²SCAN DFPT Γ-point phonons, permittivity and Born charges with their ground state (8 atoms, 120 k-points, further k-points of its own for the field's response): 13 s on 16 vCPUs (AMD EPYC).", "pydefect, finite-size charge corrections, 12 runs: 2 s each on 4 vCPUs, summing to 24 s.", "Its runs, timed or not, include those on the perfect crystal, and the semilocal search for the defect's structures."]}}